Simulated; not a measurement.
{"stack": "SiO₂ on 4H-SiC(1-100)", "model": "The clean cell has 265 atoms and is 12.3 × 10.1 Å in the plane. It repeats 13 Å of 4H-SiC and 12 Å of amorphous SiO₂, with no vacuum. In the plane the 4H-SiC has r²SCAN's lattice constant (a = 3.078 Å). The film is one small, fully bonded network of about 2.2 g/cm³, which stands in for the glass. Interface 1 has seven Si–O, four C–Si and three C–O bonds to the film. Interface 2 has seven Si–O, five C–Si and two C–O bonds to the film. The cell is one of 48 networks that were annealed by switching bonds under a model of springs, with four H atoms on chosen sorts of site. The learned potential PET-MAD relaxed the lowest, and r²SCAN chose among eight for a low energy, a clean gap, a small field in the channel and a usual density. The cell was aged until 47 anneals and pushes with PET-MAD proposed nothing that r²SCAN put 0.01 eV lower. r²SCAN then relaxed its atoms and its period. A real interface has many local structures, and this is only one.", "method": "Plane-wave PAW DFT, with waves that fade out about a cutoff of 510 eV and end at 561, the one k-point (¼, ¼, ¼) and 0.01 eV of Gaussian smearing. The meta-GGA r²SCAN and the screened hybrid HSE06 each relaxed all the atoms, at a fixed lattice. A layer's band edges are calculated apart, in the same functional on a k-mesh, and lined up by the potential at its inner atoms. They are the bulk material's, and lack a thin layer's confinement, though a monolayer's are those of the lone sheet. A crystal's have r²SCAN's shift from spin–orbit coupling, which nothing else has, and a glass's lie in the tails of its bands. The edges of 4H-SiC are its own crystal's, unstrained, over the whole zone and with r²SCAN's shift from spin–orbit coupling. The edges of amorphous SiO₂ are the mean highest filled and lowest empty levels of 6 bulk cells of about 110 atoms, less any on an atom that lacks a bond. They lie in its bands' tails, lack spin–orbit coupling, and in HSE06 scatter by 0.03 and 0.02 eV. Learned potentials quenched those cells, which were picked from more for a low energy and a wide gap, and DFT relaxed them.", "known_errors": "Against 36 measured valence offsets at insulators, HSE06 was 0.73 eV off on average (36% of their size), mostly too low. That missed our marks, but beat predicting no change between like cases. Against 21 measured barriers for electrons, counted from either edge of the channel, HSE06 was 0.62 eV off on average (19% of their size). That missed our marks, but beat predicting no change between like cases. Laboratories differ by over 1 eV on several of these pairs, and many samples have an interlayer that these stacks lack. So small an interface with a glass has a dipole of its own: over the unstrained models of SiO₂ on Si(001), HSE06's barrier for holes runs from 3.4 to 4.1 eV, a range of 18%. G₀W₀'s edges aren't shown to be better than the hybrids'. It has no vertex terms or vibrations, its gap of Si is 1.41 eV, or 26% over the 1.12 measured at room temperature, and a start from r²SCAN made seven crystals' gaps 6 to 15% narrower.", "band_offsets": [{"at": "interface 1, 4H-SiC(1-100) under SiO₂", "from": "4H-SiC", "into": "amorphous SiO₂", "barrier for holes, eV": {"HSE06": 2.15, "HISS": 2.48, "TASK": 1.96, "r²SCAN": 1.72}, "barrier for electrons, eV": {"HSE06": 2.19, "HISS": 2.39, "TASK": 3.58, "r²SCAN": 2.04}}, {"at": "interface 2, 4H-SiC(1-100) under SiO₂", "from": "4H-SiC", "into": "amorphous SiO₂", "barrier for holes, eV": {"HSE06": 2.5, "HISS": 2.81, "TASK": 2.3, "r²SCAN": 2.07}, "barrier for electrons, eV": {"HSE06": 1.84, "HISS": 2.06, "TASK": 3.24, "r²SCAN": 1.68}}], "layers": [{"material": "4H-SiC", "heights_angstrom": [0.0, 12.9], "bulk_gap_eV": {"HSE06": 3.13, "HISS": 3.67, "TASK": 2.96, "r²SCAN": 2.6}, "the edges' shifts by G₀W₀ from HSE06, in the bulk crystal, eV": {"valence": -0.68, "conduction": -0.13}, "HSE06's slope of an electron's energy along z, eV/nm, by a fit that is drawn towards zero where the sites scatter": -0.02}, {"material": "amorphous SiO₂", "heights_angstrom": [12.9, 25.1], "bulk_gap_eV": {"HSE06": 7.47, "HISS": 8.54, "TASK": 8.5, "r²SCAN": 6.36}, "HSE06's slope of an electron's energy along z, eV/nm, by a fit that is drawn towards zero where the sites scatter": -0.27}], "this_cell's_own_gap_at_its_k_point_eV": {"HSE06": 3.91, "HISS": 4.48, "TASK": 3.67, "r²SCAN": 3.29}, "structure_in_HSE06": {"lattice_angstrom": [[12.311, 0.0, 0.0], [0.0, 10.077, 0.0], [-0.115, 0.769, 25.09]], "symbols": ["Si", "C", "Si", "Si", "C", "C", "Si", "C", "Si", "C", "Si", "C", "Si", "Si", "C", "C", "Si", "Si", "C", "C", "Si", "C", "Si", "C", "Si", "Si", "C", "C", "Si", "Si", "C", "C", "Si", "Si", "C", "C", "Si", "Si", "C", "C", "Si", "C", "Si", "C", "Si", "Si", "C", "C", "Si", "Si", "C", "C", "Si", "C", "Si", "C", "Si", "C", "Si", "Si", "C", "C", "Si", "C", "Si", "Si", "C", "C", "Si", "Si", "C", "C", "Si", "Si", "C", "C", "Si", "Si", "C", "C", "Si", "Si", "C", "C", "Si", "Si", "C", "C", "Si", "C", "Si", "Si", "C", "C", "Si", "C", "Si", "C", "Si", "Si", "C", "C", "Si", "C", "Si", "Si", "C", "C", "Si", "Si", "C", "C", "Si", "Si", "C", "C", "Si", "Si", "C", "C", "Si", "Si", "C", "C", "Si", "Si", "C", "C", "Si", "C", "Si", "Si", "C", "C", "Si", "C", "Si", "C", "Si", "C", "Si", "Si", "C", "C", "Si", "Si", "C", "C", "Si", "C", "Si", "C", "Si", "Si", "C", "C", "Si", "Si", "C", "C", "H", "H", "H", "H", "Si", "Si", "Si", "Si", "Si", "Si", "Si", "Si", "Si", "Si", "Si", "Si", "Si", "Si", "Si", "Si", "Si", "Si", "Si", "Si", "Si", "Si", "Si", "Si", "Si", "Si", "Si", "Si", "Si", "Si", "Si", "Si", "O", "O", "O", "O", "O", "O", "O", "O", "O", "O", "O", "O", "O", "O", "O", "O", "O", "O", "O", "O", "O", "O", "O", "O", "O", "O", "O", "O", "O", "O", "O", "O", "O", "O", "O", "O", "O", "O", "O", "O", "O", "O", "O", "O", "O", "O", "O", "O", "O", "O", "O", "O", "O", "O", "O", "O", "O", "O", "O", "O", "O", "O", "O", "O", "O", "O", "O", "O", "O"], "positions_angstrom": [[1.48, 5.29, 0.33], [1.5, 7.18, 0.25], [4.53, 5.28, 0.18], [7.63, 5.17, 0.2], [4.61, 7.19, 0.17], [7.77, 7.07, 0.21], [10.75, 5.15, 0.37], [10.75, 7.04, 0.38], [12.3, 2.65, 1.17], [-0.01, 4.54, 1.19], [12.29, 7.76, 1.2], [12.24, 9.64, 1.21], [3.03, 2.79, 1.13], [6.1, 2.69, 1.15], [3.04, 4.68, 1.2], [6.08, 4.58, 1.06], [3.06, 7.76, 1.14], [6.17, 7.77, 1.07], [3.05, 9.63, 1.21], [6.17, 9.65, 1.18], [9.19, 2.7, 1.24], [9.16, 4.54, 1.14], [9.22, 7.76, 1.21], [9.2, 9.65, 1.2], [1.51, 0.19, 2.05], [4.6, 0.2, 2.03], [1.54, 2.09, 2.04], [4.56, 2.1, 2.01], [7.67, 0.19, 2.1], [10.73, 0.19, 2.11], [7.64, 2.09, 2.08], [10.75, 2.08, 2.08], [12.29, 5.2, 2.96], [3.05, 5.25, 2.96], [12.29, 7.1, 2.95], [3.06, 7.14, 2.93], [6.11, 5.22, 2.88], [9.18, 5.21, 2.93], [6.15, 7.12, 2.86], [9.21, 7.11, 2.96], [1.52, 2.71, 3.82], [1.52, 4.6, 3.85], [1.52, 7.75, 3.83], [1.5, 9.64, 3.83], [4.57, 2.71, 3.8], [7.66, 2.71, 3.84], [4.59, 4.6, 3.81], [7.65, 4.59, 3.81], [4.61, 7.75, 3.79], [7.67, 7.74, 3.82], [4.6, 9.64, 3.81], [7.67, 9.62, 3.86], [10.75, 2.7, 3.84], [10.73, 4.59, 3.82], [10.75, 7.73, 3.84], [10.74, 9.62, 3.86], [12.28, 0.18, 4.73], [12.29, 2.08, 4.71], [3.05, 0.18, 4.7], [6.13, 0.19, 4.71], [3.05, 2.08, 4.7], [6.12, 2.08, 4.69], [9.21, 0.18, 4.74], [9.2, 2.08, 4.72], [1.51, 5.23, 5.62], [4.59, 5.23, 5.59], [1.51, 7.12, 5.61], [4.6, 7.12, 5.58], [7.66, 5.23, 5.59], [10.74, 5.23, 5.6], [7.67, 7.12, 5.59], [10.75, 7.12, 5.61], [12.28, 2.71, 6.48], [3.04, 2.71, 6.47], [12.27, 4.6, 6.5], [3.05, 4.6, 6.5], [-0.03, 7.74, 6.5], [3.06, 7.74, 6.48], [-0.03, 9.63, 6.5], [3.05, 9.63, 6.48], [6.13, 2.7, 6.46], [9.21, 2.71, 6.49], [6.12, 4.59, 6.47], [9.21, 4.6, 6.48], [6.14, 7.75, 6.47], [9.21, 7.74, 6.49], [6.13, 9.63, 6.48], [9.21, 9.63, 6.51], [1.51, 10.26, 7.37], [1.5, 2.08, 7.36], [4.59, 10.26, 7.35], [7.67, 10.26, 7.37], [4.59, 2.08, 7.32], [7.66, 2.08, 7.35], [10.75, 10.27, 7.4], [10.75, 2.09, 7.4], [12.26, 5.23, 8.28], [-0.04, 7.12, 8.29], [3.05, 5.22, 8.28], [6.12, 5.23, 8.23], [3.06, 7.12, 8.27], [6.14, 7.12, 8.24], [9.21, 5.23, 8.26], [9.21, 7.12, 8.27], [1.49, 2.7, 9.12], [4.59, 2.71, 9.08], [1.49, 4.59, 9.15], [4.61, 4.59, 9.16], [1.51, 7.74, 9.15], [4.62, 7.73, 9.14], [1.5, 9.63, 9.15], [4.6, 9.62, 9.12], [7.66, 2.71, 9.12], [10.75, 2.71, 9.18], [7.66, 4.6, 9.09], [10.73, 4.61, 9.21], [7.68, 7.75, 9.15], [10.73, 7.75, 9.18], [7.68, 9.63, 9.14], [10.76, 9.64, 9.17], [-0.02, 10.27, 10.08], [3.06, 10.23, 10.0], [-0.01, 2.1, 10.1], [3.05, 2.05, 9.9], [6.13, 10.26, 9.99], [9.22, 10.28, 10.04], [6.11, 2.07, 9.95], [9.2, 2.08, 10.01], [1.48, 5.24, 10.91], [1.52, 7.13, 10.93], [4.65, 5.22, 10.97], [7.65, 5.24, 10.84], [4.67, 7.11, 10.92], [7.68, 7.13, 10.93], [10.72, 5.26, 11.01], [10.71, 7.15, 10.99], [-0.01, 2.75, 11.92], [-0.05, 4.65, 11.92], [-0.03, 7.76, 11.8], [-0.02, 9.63, 11.88], [3.04, 2.7, 11.6], [6.07, 2.68, 11.7], [3.03, 4.59, 11.73], [6.21, 4.55, 11.84], [3.11, 7.7, 11.77], [6.18, 7.81, 11.82], [3.08, 9.57, 11.79], [6.14, 9.68, 11.75], [9.21, 2.69, 11.78], [9.12, 4.57, 11.78], [9.17, 7.82, 11.87], [9.22, 9.7, 11.83], [1.57, 10.22, 12.68], [4.59, 10.28, 12.64], [1.61, 2.05, 12.64], [4.51, 2.09, 12.58], [7.65, 10.34, 12.66], [10.76, 10.29, 12.79], [7.6, 2.12, 12.62], [10.74, 2.09, 12.7], [10.67, 2.48, 13.73], [4.63, 9.83, 14.04], [3.04, 10.03, 0.19], [10.8, 4.73, -1.04], [11.7, 2.04, 17.47], [11.19, 9.42, 15.89], [7.66, 8.11, 14.32], [9.37, 7.89, 23.08], [2.98, 5.33, 13.44], [3.99, 7.53, 16.83], [3.34, 8.03, 19.55], [1.77, 9.01, 15.66], [0.08, 5.51, 13.61], [8.01, 10.21, 19.5], [6.1, 8.08, 21.07], [8.51, 8.36, 17.23], [6.11, 5.16, 16.37], [1.41, 8.8, 23.66], [0.62, 7.36, 21.07], [3.76, 2.78, 14.11], [1.54, 3.93, 17.84], [4.48, 8.94, 23.63], [10.67, 9.39, 20.76], [11.35, 4.69, 16.37], [2.74, 4.51, 23.5], [4.2, 2.84, 16.91], [11.98, 1.04, 24.59], [1.21, 4.35, 20.88], [8.8, 5.53, 18.0], [8.55, 3.26, 20.31], [7.79, 5.65, 22.17], [7.15, 4.45, 13.51], [9.07, 1.21, 24.62], [3.6, 10.15, 17.71], [11.27, 2.18, 20.53], [6.18, 1.12, 24.57], [0.4, 5.76, 21.06], [9.96, 8.69, 16.6], [9.58, 9.8, 19.64], [2.12, 2.53, 13.92], [6.93, 6.69, 21.25], [8.87, 4.37, 19.15], [7.66, 7.84, 15.92], [0.76, 10.3, 23.7], [0.19, 3.1, 21.02], [9.9, 2.81, 21.09], [2.43, 4.15, 21.95], [7.78, 4.19, 21.44], [8.97, 7.57, 13.5], [8.69, 4.94, 13.13], [4.19, 2.09, 15.48], [2.96, 3.85, 17.11], [7.31, 5.47, 23.72], [0.64, 7.9, 22.58], [3.28, 6.92, 13.22], [7.44, 5.27, 17.23], [4.2, 1.57, 17.92], [7.88, 1.79, 19.78], [5.49, 3.79, 16.95], [11.52, 0.63, 16.79], [11.7, 8.18, 20.37], [4.09, 5.42, 23.77], [4.81, 7.78, 20.16], [9.08, 2.83, 24.83], [7.31, 2.84, 13.86], [0.24, 8.54, 15.95], [3.2, 9.6, 19.18], [12.23, 7.1, 13.3], [2.86, 3.27, 24.58], [4.0, 4.4, 14.31], [11.39, 5.09, 14.81], [5.96, 2.73, 24.76], [11.03, 3.1, 16.46], [8.0, 8.24, 23.93], [0.46, 4.93, 17.14], [5.08, 6.41, 16.45], [0.94, 2.43, 17.72], [4.63, 9.03, 17.08], [10.14, 5.45, 17.1], [1.46, 5.42, 23.92], [9.23, 6.43, 22.36], [2.79, 7.75, 15.74], [2.94, 8.98, 23.14], [2.08, 7.64, 20.46], [11.52, 10.74, 21.06], [7.61, 9.73, 14.17], [7.78, 9.64, 17.97], [7.65, 0.9, 23.88], [1.56, 5.25, 14.18], [2.29, 10.1, 16.74], [10.82, 9.84, 14.36], [10.65, 8.11, 24.07], [1.81, 4.33, 19.38], [6.39, 7.51, 13.45], [7.0, 9.32, 20.47], [10.5, 0.87, 23.92], [1.73, 9.72, 14.21], [5.48, 8.36, 22.53], [11.04, 2.15, 18.93], [8.67, 7.14, 18.33], [6.63, 5.12, 14.84], [9.68, 8.98, 21.96], [3.26, 7.11, 18.22], [4.97, 10.5, 23.76], [-0.09, 2.65, 24.79]]}, "run_times": ["r²SCAN relaxation (265 atoms): 40 s on 16 vCPUs (AMD EPYC).", "r²SCAN single point with a search for lower states in the DFT code (265 atoms): 95 s on 16 vCPUs (AMD EPYC).", "HSE06 relaxation (265 atoms): 244 s on 16 vCPUs (AMD EPYC).", "HSE06 single point with a search for lower states in the DFT code (265 atoms): 29 s on one H200.", "HISS single point with a search for lower states in the DFT code (265 atoms): 60 s on one H100.", "TASK single point with a search for lower states in the DFT code (265 atoms): 78 s on 16 vCPUs (AMD EPYC)."]}